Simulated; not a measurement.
{"formula": "Hf5In3", "space_group": "P4/mmm", "property": "Bader charges", "method": {"name": "r²SCAN, with Bader's analysis of the density", "program": "our DFT code", "known_error": "In our tests on over 100 crystals, our DFT code's and VASP's mean charges of an element differed by 0.01 e in the median, and by about 0.3 e at most, in perchlorates, where our DFT code's match a calculation with all the electrons."}, "notes": ["Sites are numbered by element in the order of the structure's list, and are given only where an element's atoms differ by 0.05 e or more.", "A Bader charge is not an oxidation state: in a salt it's usually smaller, and in an alloy it also counts how the atoms share the space.", "Our own script averages the atoms' charges, and gives any maximum of the density on a bond between two like atoms of a non-metal or metalloid to those atoms.", "Electrons between the atoms, as in an electride, count as an atom's unless the density has a maximum there.", "The values leave out spin–orbit coupling."], "caution": "The crystal's structure or ground state is in some doubt; see the notes after the results.", "values": {"mean_charges_e": {"Hf": 0.58, "In": -0.84}, "charges_of_unlike_sites_e": {"Hf1": 0.82, "Hf2": 0.49, "Hf3": 0.54}, "mean_basin_volumes_Å3": {"Hf": 19.4, "In": 25.4}, "electrons_outside_the_atoms_per_formula_unit": 0.36}, "structure": {"cell": {"a": 3.114, "c": 18.023}, "sites": [["Hf", "1a", 0, 0, 0], ["Hf", "2g", 0, 0, 0.2503], ["Hf", "2h", 0.5, 0.5, 0.3701], ["In", "1b", 0, 0, 0.5], ["In", "2h", 0.5, 0.5, 0.1218]], "relaxed_in": "r²SCAN", "starting_structure": "a calculated one from the Alexandria database"}, "ground_state": {"method": "r²SCAN", "program": "our DFT code", "energy_above_hull_meV_per_atom": 0, "magnetic_order": "none"}, "notes_on_the_results": {"notes": ["The density has maxima away from the nuclei, whose 0.36 electrons per formula unit belong to no atom.", "The remaining notes are on the crystal's structure and ground state.", "Learned potentials relaxed some other structures of this formula and put them higher, and DFT didn't calculate them, so one may still be lower."]}, "run_times": {"this_property": ["Our DFT code, r²SCAN single point with Bader charges (8 atoms, 484 k-points): 49 s on 4 vCPUs (AMD EPYC)."]}}